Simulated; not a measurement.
{"formula": "FeSb2O6", "space_group": "P4_2/mnm", "property": "surface energy and work function", "of": {"face": "(0 0 1)", "terminations": ["FeO2, with SbO2 at 1.60 Å beneath it as cut", "SbO2, with SbO2 at 1.50 Å beneath it as cut"]}, "method": {"name": "r²SCAN on a slab", "program": "dft", "known_error": "In our r²SCAN tests on four faces of Fe and Ni, work functions were 0.25 to 1.0 eV too low, and Fe's mean surface energy matched measurement; other magnets' are untested."}, "notes": ["The slab was started in the crystal's magnetic order, and no other was tried at the face.", "The surface stress is rough: in our test on one face of a metal, it went from 0.8 to 1.9 N/m with the mesh and the thickness.", "The moments are sizes, for each element's outermost atoms, however deep those lie. Each is within a sphere whose radius is about 0.4 of its atom's shortest bond, so a change in that bond at the face changes the value by that alone.", "The cut breaks 9.1 Fe–O (2.08 Å) and 9.1 Sb–O (2.02 Å) bonds per nm², for the two new faces together.", "The slab's two sides differ, so its energy and stress are their means, and any pair of numbers is in the order of the terminations.", "The slab's atoms weren't shaken in DFT, so any distortion that orders the orbitals at the face may have been missed. In our tests with a U on six faces whose ions have a choice of orbitals, shaking lowered two surface energies, by 12 and 23%.", "The slab is bare and stoichiometric. A learned potential (PET-OMat) chose its cut and starting positions, from which r²SCAN relaxed it, with its middle held. A reconstruction may have been missed, and no other thickness was tried.", "The values leave out spin–orbit coupling.", "The remaining notes are on the crystal's structure and ground state.", "Without a U, r²SCAN can turn an insulating oxide or halide with moments into a metal.", "r²SCAN can give a metal moments that are too large, or that the real one lacks, and can choose the wrong order."], "caution": "Some of these results are doubtful; see the notes after them.", "values": {"mean_surface_energy_J_per_m2": 1.01, "work_function_eV": [5.25, 5.6], "mean_tensile_surface_stress_averaged_over_directions_N_per_m": 1.1, "outer_atoms_move_out_from_slab_middle_A": [{"Fe": -0.2, "O": -0.14}, {"O": -0.17, "Sb": 0.04}], "moment_within_spheres_of_topmost_atoms_μB": [{"Fe": 3.53}, {"Fe": 3.83}], "their_moment_within_spheres_in_the_crystal_μB": [{"Fe": 3.54}, {"Fe": 3.54}]}, "structure": {"cell": {"a": 4.685, "c": 9.411}, "sites": [["Fe", "2a", 0, 0, 0], ["Sb", "4e", 0, 0, 0.3324], ["O", "4f", 0.3099, 0.3099, 0], ["O", "8j", 0.3022, 0.3022, 0.3283]], "relaxed_in": "r²SCAN", "starting_structure": "a calculated one from the Materials Project", "slab": {"atoms": 36, "thickness_A": 18.8, "surface_cell": {"a": 4.69, "b": 4.69, "gamma": 90.0}}}, "ground_state": {"method": "r²SCAN", "program": "dft", "energy_above_hull_meV_per_atom": 16, "magnetic_order": "ferromagnetic", "kind_of_order_is_decided_in_this_method": false}, "notes_on_the_results": {"notes": ["In r²SCAN+U (U = 2.5 eV on Fe) the crystal is a metal. Here it's relaxed and cut without the U, which our slabs keep only for closed shells, or for magnets with a clear gap. The slab's d or f electrons may still have settled in other orbitals than the crystal's, which isn't checked directly.", "Another cut of this face gives 0.89 J/m².", "The remaining notes are on the crystal's structure and ground state.", "Learned potentials relaxed some other structures of this formula and put them higher, and DFT didn't calculate them, so one may still be lower.", "The magnetic order is undecided, since the lowest states are too close to rank with confidence."]}, "run_times": {"this_property": ["The learned potential PET-OMat, first guess at the structure, which DFT may not use (18 atoms): 8 s on 4 vCPUs (Intel Xeon).", "The learned potential PET-OMat, screening and relaxations of candidate slabs, 4 runs: from 55 s (at most 96 atoms, 1 face) to 3.9 min (at most 96 atoms, 12 faces) on 16 vCPUs, summing to 8.2 min.", "r²SCAN relaxation in a fixed cell (72 atoms, 24 k-points, spin-polarised, cell with vacuum, 8 steps): 5.8 min on 16 vCPUs (AMD EPYC).", "r²SCAN single point (72 atoms, 54 k-points, spin-polarised, cell with vacuum): 6.8 min on 16 vCPUs (AMD EPYC).", "r²SCAN single point (18 atoms, 1,080 k-points, spin-polarised): 4.7 min on 4 vCPUs (Intel Xeon 6975P-C).", "r²SCAN relaxation in a fixed cell (36 atoms, 64 k-points, spin-polarised, cell with vacuum, 6 steps): 1.9 min on 16 vCPUs (Intel Xeon).", "r²SCAN relaxation in a fixed cell, 2 runs (spin-polarised, cell with vacuum): 9 s (72 atoms, 36 k-points, 6 steps) and 11 s (54 atoms, 32 k-points, 11 steps) on one H100 GPU.", "r²SCAN single point, 3 runs (spin-polarised): from 40 s (18 atoms, 1,008 k-points) to 3.1 min (36 atoms, 144 k-points, cell with vacuum) on 16 vCPUs, summing to 6.1 min.", "r²SCAN single point, 2 runs (spin-polarised): 4.1 min (36 atoms, 567 k-points) and 5.0 min (18 atoms, 1,008 k-points) on 4 vCPUs (Intel Xeon).", "r²SCAN single point (54 atoms, 72 k-points, spin-polarised, cell with vacuum): 8 s on one H100 GPU.", "Together these used 8.6 vCPU-hours and 29 s of an H100.", "These runs were for 4 cuts of its faces together."]}}